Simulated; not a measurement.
{"formula": "SrSi6", "space_group": "Cmcm", "property": "Raman spectrum", "method": {"name": "harmonic modes at Γ, from force constants by perturbation theory in r²SCAN", "program": "The DFT code, with our own scripts for the modes and their symmetries", "known_error": "In our tests on 8 metals, half of 23 measured Raman lines were met within 2.1%, but three were 13 to 15% off."}, "notes": ["Only a few kinds of bond are examined in naming a mode's motion, so it may also stretch others.", "The lines' areas aren't calculated.", "The k-points can move a metal's low modes far: in our tests a denser mesh raised one by half in one metal, and made a large imaginary one real in another."], "caution": "Some of these results are doubtful; see the notes after them.", "structure": {"cell": {"a": 4.471, "b": 10.272, "c": 11.758}, "sites": [["Sr", "4c", 0, 0.227, 0.25], ["Si", "8f", 0, 0.0581, 0.6479], ["Si", "8f", 0, 0.2533, 0.5383], ["Si", "8f", 0, 0.4774, 0.5998]], "relaxed_in": "r²SCAN", "starting_structure": "a calculated one from the Materials Project"}, "values": {"lines_allowed_by_symmetry": 21, "strongest_line_cm-1": null, "strongest_line_percent_of_area": null, "strongest_line_efficiency_1e-9_per_cm_per_sr": null, "total_efficiency_1e-9_per_cm_per_sr": null, "lines": [{"frequency_cm-1": 74, "symmetry": "B1g", "kinetic_energy_and_motion": "Sr 95%"}, {"frequency_cm-1": 86, "symmetry": "Ag", "kinetic_energy_and_motion": "Sr 83%, Si 17%"}, {"frequency_cm-1": 111, "symmetry": "B3g", "kinetic_energy_and_motion": "Sr 98%"}, {"frequency_cm-1": 146, "symmetry": "B1g", "kinetic_energy_and_motion": "Si 95%"}, {"frequency_cm-1": 171, "symmetry": "B2g", "kinetic_energy_and_motion": "Si 100%"}, {"frequency_cm-1": 171, "symmetry": "B3g", "kinetic_energy_and_motion": "Si 100%"}, {"frequency_cm-1": 177, "symmetry": "Ag", "kinetic_energy_and_motion": "Si 86%"}, {"frequency_cm-1": 195, "symmetry": "B3g", "kinetic_energy_and_motion": "Si 99%"}, {"frequency_cm-1": 276, "symmetry": "Ag", "kinetic_energy_and_motion": "Si 98%"}, {"frequency_cm-1": 298, "symmetry": "B3g", "kinetic_energy_and_motion": "Si 100%"}, {"frequency_cm-1": 341, "symmetry": "Ag", "kinetic_energy_and_motion": "Si 100%; stretches Si–Si"}, {"frequency_cm-1": 355, "symmetry": "Ag", "kinetic_energy_and_motion": "Si 100%; stretches Si–Si"}, {"frequency_cm-1": 365, "symmetry": "B1g", "kinetic_energy_and_motion": "Si 100%; stretches Si–Si"}, {"frequency_cm-1": 374, "symmetry": "B3g", "kinetic_energy_and_motion": "Si 100%; stretches Si–Si"}, {"frequency_cm-1": 388, "symmetry": "B3g", "kinetic_energy_and_motion": "Si 100%; stretches Si–Si"}, {"frequency_cm-1": 391, "symmetry": "B2g", "kinetic_energy_and_motion": "Si 100%; stretches Si–Si"}, {"frequency_cm-1": 392, "symmetry": "B1g", "kinetic_energy_and_motion": "Si 100%; stretches Si–Si"}, {"frequency_cm-1": 397, "symmetry": "B2g", "kinetic_energy_and_motion": "Si 100%; stretches Si–Si"}, {"frequency_cm-1": 403, "symmetry": "Ag", "kinetic_energy_and_motion": "Si 100%; stretches Si–Si"}, {"frequency_cm-1": 427, "symmetry": "B3g", "kinetic_energy_and_motion": "Si 100%; stretches Si–Si"}, {"frequency_cm-1": 435, "symmetry": "Ag", "kinetic_energy_and_motion": "Si 100%; stretches Si–Si"}], "optical_modes_by_where_symmetry_allows_them": {"Raman": "7Ag + 4B1g + 3B2g + 7B3g", "infrared": "6B1u + 6B2u + 3B3u", "neither Raman nor infrared": "3Au"}}, "ground_state": {"method": "r²SCAN", "program": "dft", "energy_above_hull_meV_per_atom": 105, "magnetic_order": "none"}, "notes_on_the_results": {"notes": ["In r²SCAN the crystal has no gap, so any laser would be in resonance.", "A separate calculation of its harmonic spectrum, by frozen waves, found no imaginary mode at its own wavevectors."]}, "run_times": {"this_property": ["r²SCAN DFPT Γ-point phonons with their ground state (14 atoms, 384 k-points): 10 min on 16 vCPUs (Intel Xeon)."]}}